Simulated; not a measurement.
{"formula": "CuMn2GeS4", "space_group": "I-42m", "property": "relaxed structure and formation energy", "method": {"name": "r²SCAN", "program": "dft", "known_error": "On magnetic metals in our tests, it missed measured formation enthalpies by 0.08 eV per atom and volumes by 2% on average. Its competing phases and elements may have used any of our builds. Put on one zero, their energies agreed within 0.13 meV per atom in nine of ten, but about one magnetic run in fifty ended in another state."}, "notes": ["A learned potential took the relaxation's first steps, and DFT finished it. No distortion of lower symmetry was looked for, except any that an order of spins or orbitals brings, so the crystal may be unstable against one.", "The hull is built from a list of measured and predicted phases of these elements, in the same method. Most of those were relaxed by a learned potential and then loosely by DFT, which in a few left the potential's cell as it was.", "In our tests the cohesive energies of 22 transition metals missed by 0.4 eV per atom on average, and a compound carries its elements' errors in proportion.", "Our list of phases has no other structure of this formula, so none was compared.", "r²SCAN can give a metal moments that are too large, or that the real one lacks, and can choose the wrong order."], "caution": "Some of these results are doubtful; see the notes after them.", "structure": {"cell": {"a": 5.459, "c": 11.101}, "sites": [["Cu", "2a", 0, 0, 0], ["Mn", "4d", 0, 0.5, 0.25], ["Ge", "2b", 0, 0, 0.5], ["S", "8i", 0.2435, 0.2435, 0.1219]], "relaxed_in": "r²SCAN", "before_relaxation": {"source": "a calculated one from the Open Quantum Materials Database", "space_group": "I-42m", "cell": {"a": 5.471, "c": 11.008}, "sites": [["Cu", "2a", 0, 0, 0], ["Mn", "4d", 0, 0.5, 0.25], ["Ge", "2b", 0, 0, 0.5], ["S", "8i", 0.2437, 0.2437, 0.1241]]}}, "values": {"formation_energy_eV_per_atom": -0.65, "energy_above_hull_meV_per_atom": 105, "cohesive_energy_eV_per_atom": 3.91, "band_gap_eV": 0.0, "states_at_fermi_level_per_eV_per_atom": 0.04, "unenhanced_sommerfeld_coefficient_mJ_per_K2_per_mol_of_atoms": 0.1, "density_g_per_cm3": 3.76, "volume_Å3_per_atom": 20.68, "magnetic_order": "ferromagnetic", "kind_of_order_is_decided_in_this_method": false, "net_moment_μB_per_formula_unit": 9.01, "dimensions_of_bonding": 3, "is_polar": false, "nearest_neighbours_Å": {"Cu–S": 2.32, "Ge–S": 2.4, "Mn–S": 2.4}, "neighbours": {"Cu": "4 S at 2.32 Å [CuS₄ tetrahedron]", "Mn": "4 S at 2.40 Å [MnS₄ tetrahedron]", "Ge": "4 S at 2.40 Å [GeS₄ tetrahedron]", "S": "1 Cu at 2.32 Å, 2 Mn at 2.40 Å and 1 Ge at 2.40 Å"}, "shortest_distances_of_other_pairs_Å": {"Cu–Ge": 3.86, "Mn–Mn": 3.86, "Cu–Mn": 3.89, "Mn–Ge": 3.89}, "lowest_mixture_of_other_formulas": [{"formula": "Cu2MnGeS4", "space_group": "I-42m", "share_of_atoms": 0.5, "formation_energy_eV_per_atom": -0.596, "structure_is_from": "Alexandria"}, {"formula": "MnS", "space_group": "F-43m", "share_of_atoms": 0.25, "formation_energy_eV_per_atom": -1.12, "structure_is_from": "the Materials Project"}, {"formula": "Mn2GeS4", "space_group": "Pnma", "share_of_atoms": 0.219, "formation_energy_eV_per_atom": -0.813}, {"formula": "Ge", "share_of_atoms": 0.031}], "energy_above_that_mixture_meV_per_atom": 105}, "notes_on_the_results": {"notes": ["The states at the Fermi level are averaged over about 0.1 eV. Its bands overlap so little that this average may be what gives it most of them, so they and the Sommerfeld coefficient are only rough.", "Through its 4 S, Cu shares corners with 8 Mn and 4 Ge. Through its 4 S, Mn shares corners with 4 Cu, 4 Mn (Mn–S–Mn 107°) and 4 Ge. Through its 4 S, Ge shares corners with 4 Cu and 8 Mn.", "The formation energy is relative to fcc Cu, antiferromagnetic δ-Mn (lower in r²SCAN than its usual form), diamond Ge and orthorhombic S₈.", "The MnS in the mixture lies 45 meV per atom below its usual form, which is in space group Fm-3m (COD 9008675).", "The magnetic order is undecided, since the lowest states are too close to rank with confidence.", "It has no gap, as the valence and conduction bands overlap, by at least 0.17 eV.", "Its bands, in r²SCAN, touch or overlap only slightly, and that functional can close a real gap."]}, "run_times": {"relaxation_and_ground_state": ["The learned potential PET-OMat, first guess at the structure, which DFT may not use (8 atoms): 9 s on 4 vCPUs (AMD EPYC).", "r²SCAN single point, 7 runs (spin-polarised): from 14 s (8 atoms, 75 k-points) to 33 s (8 atoms, 600 k-points) on 4 vCPUs (AMD EPYC), summing to 2.6 min.", "r²SCAN single point, 5 runs (spin-polarised): from 12 s (16 atoms, 128 k-points, light settings) to 29 s (32 atoms, 64 k-points, light settings) on 16 vCPUs (AMD EPYC), summing to 95 s.", "r²SCAN relaxation, 2 runs (8 atoms, 245 k-points, spin-polarised, 5 steps): 14 s each on 16 vCPUs (AMD EPYC).", "r²SCAN single point with band energies, 4 runs (8 atoms, 600 k-points, spin-polarised): from 13 s (bands at 13 k-points) to 29 s (bands at 400 k-points) on 16 vCPUs (AMD EPYC), summing to 74 s.", "Together these used 64 vCPU-minutes."]}}